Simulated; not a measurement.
{"material": "amorphous Ge₂₈Sb₁₆Te₂₉Se₂₇", "family": "selector and phase-change alloys", "design": {"base": "Ge", "second": "Sb", "second_percent": 16, "third": "Te", "third_percent": 29, "fourth": "Se", "fourth_percent": 27}, "nominal_atomic_percent": {"Ge": 28.0, "Sb": 16.0, "Se": 27.0, "Te": 29.0}, "method": "One cell of this glass, which learned potentials quenched from the melt and DFT then relaxed. One cell's values scatter about the glass's. The melts were cooled under a load, which was chosen to bring six trial glasses near their measured densities. So fast a quench leaves more disorder than a real glass has, and the composition may really crystallise or unmix. VASP then calculated the cells in r²SCAN+rVV10 at one k-point, without spin. A learned potential proposes how the ions follow a strain or a field, and directions in which it slides are pinned. That can leave one cell's modulus a fifth too high. The moduli are Voigt's averages, an upper bound. Neighbours are counted within 0.4 Å of the sum of their covalent radii but not across four-membered rings, and their means are over the atoms. The mean bond length averages each kind of bond's median. The formation energy is from the elements' crystals and molecules, with no correction. The electrons' responses are plain r²SCAN's. The spectrum is of independent electrons on a finer mesh, with the empty bands raised by HSE06's shift. Tauc's line is fitted where α is 100,000 to 400,000 per cm. The index is at 1550 nm, from that spectrum alone. The index leaves out the defects' absorption, below the Tauc gap or under 0.25 eV in r²SCAN. A nearly gapless cell's index can be a fifth from the others'.", "check_against_measurements": {"summary": "Against measurements on chalcogenide films and glasses, this method's mean error, and its root-mean-square error in a change, were: density 3% low and 4% (32 cases, and 1 with no value); Young's modulus 14% low and 20% (32 cases); index 7% high and 11% (18 cases); dielectric constant κ 4% high and 24% (8 cases, and 2 with no value); Tauc gap 22% low and 29% (27 cases). Over amorphous materials of all sorts, they were 1% high and 2% for 50 bond lengths, and 1% high and 13% for 53 coordination numbers. Between like materials the Tauc gap did no better than predicting no change. There were too few cases to judge dielectric constant κ. No formation energy or thermal conductivity was compared.", "properties": {"density": {"bar": "met", "least_change_taken_as_resolved": "10%"}, "Young's modulus": {"bar": "missed, with an error in a change of 20%, against a bar of 13% and 44% for predicting no change", "least_change_taken_as_resolved": "22%"}, "refractive index": {"bar": "missed, with an error in a change of 11%, against a bar of 3.5% and 22% for predicting no change", "least_change_taken_as_resolved": "13%"}, "mean bond length": {"bar": "missed, with an error in a change of 2.7% among films, against a bar of 2% and 22% for predicting no change", "least_change_taken_as_resolved": "4%"}, "mean coordination number": {"bar": "missed, with an error in a change of 13% (15% among films), against a bar of 10% and 69% for predicting no change", "least_change_taken_as_resolved": "17%"}}, "failed": {"Tauc gap, between like materials": "an error in a change of 29%, against a bar of 9% and 24% for predicting no change"}}, "atoms_in_the_cell": {"Ge": 28, "Sb": 16, "Se": 27, "Te": 29}, "density_g_per_cm3": 5.236, "youngs_modulus_gpa": 21.515, "mean_coordination": 2.74, "mean_bond_length_angstrom": 2.642, "formation_energy_ev_per_atom": -0.059, "refractive_index": 3.871, "tauc_gap_ev": 0.905, "bulk_modulus_gpa": 16.993, "shear_modulus_gpa": 8.346, "hse06_gap_between_levels_at_gamma_ev": 0.823, "failures": ["It gave no response to a field. The electrons didn't reach self-consistency."], "structure_from_the_learned_potential": {"cubic_cell_side_angstrom": 14.557, "positions_angstrom": {"Ge": [[0.708, 10.338, 1.451], [2.131, 4.548, 10.711], [2.209, 4.049, 4.798], [7.11, 4.888, 0.529], [0.338, 11.154, 7.658], [11.073, 2.886, 5.307], [6.351, 12.267, 4.153], [4.299, 6.004, 6.914], [10.543, 7.253, 14.54], [0.299, 1.935, 12.371], [3.628, 10.926, 9.115], [12.037, 12.582, 10.001], [6.656, 1.309, 14.436], [1.696, 8.488, 10.065], [4.547, 12.517, 7.457], [8.507, 13.509, 1.581], [4.841, 10.457, 12.409], [8.794, 4.768, 7.587], [13.514, 5.694, 11.872], [1.845, 0.163, 13.308], [7.471, 7.303, 5.293], [4.477, 2.412, 14.167], [8.805, 13.897, 12.174], [12.263, 1.869, 10.476], [8.044, 12.953, 8.034], [2.361, 11.685, 0.077], [8.657, 10.268, 8.725], [7.018, 0.125, 3.943]], "Sb": [[8.81, 9.944, 12.804], [6.574, 2.003, 7.147], [10.149, 3.505, 13.649], [13.808, 3.704, 7.238], [1.84, 12.048, 10.831], [5.472, 4.756, 10.582], [10.94, 7.013, 5.602], [11.757, 9.027, 10.417], [12.268, 10.929, 4.651], [14.079, 6.469, 2.633], [13.28, 14.541, 4.0], [5.542, 10.123, 1.049], [5.171, 7.581, 2.479], [3.07, 13.573, 5.496], [0.831, 7.877, 4.818], [12.72, 10.554, 0.596]], "Se": [[8.166, 5.2, 12.989], [12.464, 13.182, 6.045], [11.825, 1.874, 7.306], [11.375, 11.122, 11.94], [10.04, 13.409, 14.115], [7.65, 1.418, 12.272], [11.06, 10.932, 8.378], [6.276, 13.66, 0.542], [1.345, 13.268, 8.463], [11.353, 5.076, 0.793], [6.364, 8.668, 13.563], [0.252, 2.079, 10.023], [10.829, 5.959, 7.997], [3.655, 6.428, 11.304], [12.762, 4.528, 4.961], [2.376, 9.476, 7.644], [5.398, 8.529, 4.866], [4.828, 0.889, 4.944], [8.329, 2.998, 9.043], [8.922, 3.979, 5.286], [0.37, 12.947, 13.823], [6.447, 11.351, 6.431], [2.481, 9.791, 12.949], [11.17, 1.457, 3.41], [14.367, 10.212, 10.005], [1.361, 5.694, 6.332], [9.079, 8.328, 10.793]], "Te": [[11.315, 4.507, 11.117], [1.208, 4.153, 2.434], [5.43, 9.312, 9.979], [4.009, 3.675, 8.388], [7.893, 6.756, 2.152], [13.183, 8.5, 6.535], [7.921, 10.832, 2.49], [6.915, 6.552, 7.898], [4.771, 4.512, 4.711], [5.821, 14.372, 8.941], [3.945, 13.602, 12.188], [11.545, 8.602, 2.239], [0.725, 4.395, 13.323], [1.203, 1.965, 6.071], [4.518, 4.807, 0.548], [12.89, 7.928, 13.045], [9.188, 9.316, 5.982], [4.078, 2.412, 11.588], [0.032, 6.296, 9.573], [2.73, 1.102, 0.987], [3.873, 11.772, 3.487], [1.5, 7.872, 1.207], [8.676, 0.173, 6.091], [9.977, 14.406, 9.897], [8.083, 2.673, 1.588], [0.494, 11.032, 4.02], [11.773, 12.703, 2.296], [12.527, 1.099, 13.102], [7.379, 11.901, 11.3]]}}, "structure_relaxed_by_dft": {"cubic_cell_side_angstrom": 14.601, "positions_angstrom": {"Ge": [[0.299, 10.166, 1.21], [1.786, 4.587, 10.184], [2.125, 4.0, 4.744], [7.254, 4.998, 0.484], [0.505, 11.323, 7.442], [11.242, 2.944, 5.425], [6.378, 12.289, 4.094], [4.287, 5.816, 6.845], [10.261, 7.136, 0.245], [0.551, 1.95, 12.736], [3.715, 11.094, 9.188], [12.14, 12.641, 9.927], [6.648, 1.334, 14.294], [1.6, 8.67, 9.936], [4.697, 12.557, 7.394], [8.652, 13.656, 1.48], [4.422, 10.642, 12.826], [8.885, 4.786, 7.583], [13.442, 5.664, 11.876], [1.998, 0.083, 13.597], [7.378, 7.53, 5.294], [4.485, 2.485, 14.016], [8.797, 13.971, 12.129], [12.202, 1.305, 11.85], [8.337, 13.106, 8.132], [2.094, 11.462, 0.086], [8.636, 10.472, 8.666], [7.008, 0.107, 3.964]], "Sb": [[8.784, 10.074, 12.963], [6.733, 1.993, 7.023], [10.33, 3.462, 14.006], [13.957, 3.51, 7.474], [1.746, 12.247, 10.693], [5.349, 4.506, 10.515], [11.009, 7.1, 5.807], [11.673, 9.1, 10.551], [12.303, 11.266, 4.535], [13.991, 6.531, 2.865], [13.676, 0.29, 3.792], [5.7, 9.936, 1.008], [5.078, 7.422, 2.512], [3.111, 13.444, 5.413], [0.864, 7.942, 4.953], [12.284, 10.426, 0.619]], "Se": [[8.64, 5.359, 13.156], [13.006, 13.5, 5.84], [11.777, 1.95, 7.478], [11.529, 11.284, 11.955], [10.181, 13.759, 14.039], [7.703, 1.511, 12.166], [11.07, 11.017, 8.352], [6.391, 13.736, 0.449], [1.409, 13.466, 8.324], [11.407, 5.109, 1.083], [6.832, 8.457, 13.773], [14.361, 1.316, 10.601], [10.796, 6.048, 8.223], [3.513, 6.342, 10.38], [12.927, 4.641, 5.349], [2.564, 9.656, 7.611], [5.179, 8.492, 4.876], [4.786, 0.806, 4.97], [8.32, 3.012, 9.009], [9.087, 4.011, 5.281], [0.349, 13.095, 14.129], [6.429, 11.282, 6.348], [2.072, 9.909, 12.649], [11.445, 1.659, 3.439], [14.411, 10.439, 9.758], [1.404, 5.541, 6.445], [9.134, 8.436, 10.975]], "Te": [[11.491, 4.018, 11.307], [1.171, 4.309, 2.388], [5.303, 9.473, 10.419], [4.267, 3.332, 8.133], [7.774, 6.43, 2.646], [13.243, 8.672, 6.578], [8.026, 10.907, 2.494], [6.909, 6.499, 7.757], [4.698, 4.382, 4.53], [6.014, 14.453, 8.835], [4.006, 13.528, 12.286], [11.471, 8.626, 2.59], [1.051, 4.591, 12.904], [1.066, 1.777, 5.849], [4.759, 5.041, 14.34], [12.55, 7.789, 13.14], [9.211, 9.421, 5.992], [3.761, 2.34, 11.48], [14.306, 6.47, 9.531], [2.927, 1.269, 1.109], [3.957, 11.87, 3.23], [1.202, 7.738, 1.084], [8.92, 14.527, 5.935], [10.055, 14.52, 9.867], [7.924, 2.671, 1.548], [0.428, 10.794, 3.771], [11.898, 12.828, 2.158], [13.153, 1.72, 14.41], [7.251, 11.956, 11.424]]}}, "run_times": ["melt and quench on a learned NEP in LAMMPS, and an anneal on PET-MAD-S 1.6, 6 runs (100 atoms): 1,199 to 1,270 s each on 4 vCPUs (AMD EPYC).", "r²SCAN+rVV10 relaxation in VASP, 6 runs (100 atoms): 314 to 1,078 s each on 16 vCPUs (AMD EPYC, Intel Xeon).", "r²SCAN response to a field in VASP, with no result: 4,849 s on 16 vCPUs (AMD EPYC).", "r²SCAN+rVV10 elastic constants in VASP, 6 runs (100 atoms): 660 to 1,376 s each on 16 vCPUs (AMD EPYC, Intel Xeon).", "HSE06 levels in VASP, 4 runs (100 atoms): 182 to 244 s each on 16 vCPUs (AMD EPYC, Intel Xeon).", "r²SCAN optical spectrum in VASP, 4 runs (100 atoms): 406 to 641 s each on 16 vCPUs (AMD EPYC, Intel Xeon).", "r²SCAN response to a field in VASP, 3 runs (100 atoms): 1,670 to 3,053 s each on 16 vCPUs (AMD EPYC, Intel Xeon).", "r²SCAN+rVV10 force constants in VASP, 3 runs (100 atoms): 435 to 789 s each on 16 vCPUs (AMD EPYC, Intel Xeon)."]}